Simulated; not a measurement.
{"formula": "Nb6VGa", "space_group": "Pm-3", "property": "relaxed structure and formation energy", "method": {"name": "r²SCAN", "program": "dft", "known_error": "On magnetic metals in our tests, it missed measured formation enthalpies by 0.08 eV per atom and volumes by 2% on average. Its competing phases and elements may have used any of our builds. Put on one zero, their energies agreed within 0.13 meV per atom in nine of ten, but about one magnetic run in fifty ended in another state."}, "notes": ["A learned potential took the relaxation's first steps, and DFT finished it. No distortion of lower symmetry was looked for, except any that an order of spins or orbitals brings, so the crystal may be unstable against one.", "The hull is built from a list of measured and predicted phases of these elements, in the same method. Most of those were relaxed by a learned potential and then loosely by DFT, which in a few left the potential's cell as it was.", "In our tests the cohesive energies of 22 transition metals missed by 0.4 eV per atom on average, and a compound carries its elements' errors in proportion.", "The states at the Fermi level are averaged over about 0.1 eV.", "The formation energy is relative to bcc Nb, bcc V and α-Ga.", "Our list of phases has no other structure of this formula, so none was compared.", "r²SCAN can give a metal moments that are too large, or that the real one lacks, and can choose the wrong order."], "values": {"formation_energy_eV_per_atom": -0.141, "energy_above_hull_meV_per_atom": 12, "cohesive_energy_eV_per_atom": 5.9, "band_gap_eV": 0.0, "states_at_fermi_level_per_eV_per_atom": 0.83, "unenhanced_sommerfeld_coefficient_mJ_per_K2_per_mol_of_atoms": 1.95, "density_g_per_cm3": 8.17, "volume_Å3_per_atom": 17.22, "magnetic_order": "ferromagnetic", "kind_of_order_is_decided_in_this_method": true, "net_moment_μB_per_formula_unit": 1.15, "dimensions_of_bonding": 3, "is_polar": false, "nearest_neighbours_Å": {"Nb–Nb": 2.53, "Nb–V": 2.88, "Nb–Ga": 2.9}, "neighbours": {"Nb": "10 Nb (1 at 2.53, 1 at 2.64 and 8 at 3.16 Å), 2 V at 2.88 Å and 2 Ga at 2.90 Å", "V": "12 Nb at 2.88 Å [icosahedron]", "Ga": "12 Nb at 2.90 Å [icosahedron]"}, "lowest_mixture_of_other_formulas": [{"formula": "Nb", "share_of_atoms": 0.5}, {"formula": "Nb3Ga2", "space_group": "P4/mbm", "share_of_atoms": 0.312, "formation_energy_eV_per_atom": -0.449, "structure_is_from": "the Materials Project"}, {"formula": "NbV2", "space_group": "P6_3/mmc", "share_of_atoms": 0.188, "formation_energy_eV_per_atom": -0.063, "structure_is_by_analogy": true}], "energy_above_that_mixture_meV_per_atom": 12}, "structure": {"cell": {"a": 5.165}, "sites": [["Nb", "6f", 0.2449, 0, 0.5], ["V", "1a", 0, 0, 0], ["Ga", "1b", 0.5, 0.5, 0.5]], "relaxed_in": "r²SCAN", "before_relaxation": {"source": "a calculated one from the Alexandria database", "space_group": "Pm-3", "cell": {"a": 5.191}, "sites": [["Nb", "6f", 0.2455, 0, 0.5], ["V", "1a", 0, 0, 0], ["Ga", "1b", 0.5, 0.5, 0.5]]}}, "notes_on_the_results": {"notes": ["The relaxed crystal is itself among the listed phases, one from Alexandria."]}, "run_times": {"relaxation_and_ground_state": ["The learned potential PET-OMat, first guess at the structure, which DFT may not use (8 atoms): 10 s on 4 vCPUs (AMD EPYC).", "r²SCAN single point, 7 runs: from 6 s (8 atoms, 432 k-points, light settings) to 30 s (8 atoms, 864 k-points, spin-polarised) on 4 vCPUs (AMD EPYC), summing to 2.0 min.", "r²SCAN single point, 5 runs (spin-polarised): from 15 s (16 atoms, 216 k-points, light settings) to 1.7 min (32 atoms, 216 k-points) on 16 vCPUs (AMD EPYC), summing to 4.2 min.", "r²SCAN relaxation, 3 runs (spin-polarised, 4 steps): from 8 s (8 atoms, 250 k-points) to 77 s (32 atoms, 72 k-points) on 16 vCPUs (AMD EPYC), summing to 1.9 min.", "r²SCAN single point with band energies (8 atoms, 864 k-points, bands at 100 k-points, spin-polarised): 15 s on 16 vCPUs (AMD EPYC).", "Together these used 1.8 vCPU-hours."]}}